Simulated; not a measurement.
{"film": "organosilicate glass (SiCOH) with two methyl groups to three Si", "guest": "Al", "charge": "+1", "method": "Plane-wave PAW DFT in our DFT code, at Γ, in fixed periodic cells with one added atom of the guest. Many starts were proposed by a learned potential, and r²SCAN found every structure here, with a cutoff of 330 eV, coarse grids and a held total spin. Energies are single points at those structures, with a free spin and the program's search for lower electronic states, in r²SCAN, r²SCAN+rVV10 and PBEsol at 570 eV, and in HSE06 and DD-PBE0 at 510 eV. (The cutoffs are smooth, and the program's warnings quote their upper ends, 10% higher.) Another method may prefer another site, spin or path than r²SCAN's. DD-PBE0 is PBE0 with 1/ε∞ of exact exchange, here 0.48. A full shell with a wide gap was tested for a magnetic state only in r²SCAN. There is no spin–orbit coupling, and no thermal or zero-point term. A cell's highest filled and lowest empty Kohn–Sham levels are given where they lie at the guest, shifted for its images, which can put them outside the gap.", "cells": "The film is modelled by 5 periodic cells, with no surface, which were chosen from 12 for a low energy and a wide gap. Each was built from chosen groups, with no dangling bond, by Wooten, Winer and Weaire's bond switching on our own rough springs, at a chosen 1.45 g/cm³, so its chemistry is assumed, and a deposited film has more defects. The learned potential PET-MAD-S 1.6 then relaxed each, with or without a brief anneal, and kept whichever of 50 or more local disturbances lowered it, and r²SCAN+rVV10 relaxed it to zero stress. This record uses 4 of them.", "check_against_measurements": "This film and charge haven't been checked. In the method's main check, which it missed, singly charged ions' barriers in SiO₂ and As₂Se₃ were about a quarter too low. Six looser comparisons were from 56% too low to 31% too high, and four disputed or doubtful measurements were missed by factors of 2 to 9.", "known_errors": "Cells' barriers scatter by a median 21% of their mean. A missed chain leaves a barrier too high, and a missed site too low. Searched twice as hard from another seed, 11 barriers under 2.8 eV moved by a mean of 7% (37% at worst). Higher ones are usually too high: 11 moved by a mean of 12% (39% at worst), mostly downwards. The RPA, at r²SCAN's structures, differed from 113 full shells' barriers by a mean of 4%, and VASP's r²SCAN from 14 barriers by 1%. In cells four times as large, 9 barriers at charge +1 moved by a mean of 1.4%, and 3 other saddles weren't found again. Real films have rarer and deeper traps, and other defects, than a few small cells do.", "film_alone": {"atoms_in_a_cell": {"Si": 27, "C": 18, "O": 45, "H": 54}, "density_g_per_cm3": 1.6, "r²SCAN_permittivity_at_Γ_as_a_median_of_three_cells": {"static": 3.08, "optical": 2.09}, "gap_at_Γ_eV": {"r²SCAN": 6.3, "r²SCAN+rVV10": 6.16, "PBEsol": 5.66, "HSE06": 7.13, "DD-PBE0": 9.95}}, "definitions": "A cell's barrier is the highest top on the lowest chain of hops found that takes the guest from its lowest site to a site at least 10 Å away, and counts from the lowest site. The search, in r²SCAN, pulled the guest from the low sites in many directions, ran elastic bands between some of them, converged the saddles that mattered, and relaxed to both sides of each. The other methods were run only at the first site and r²SCAN's one or two highest tops, so they can miss their own highest. It's that atom's own barrier, with no field and no other defect. The charge is the whole cell's, and the barrier has no correction for its images. The film's strain energy is that of its atoms as they stand, with the guest taken away, over the untouched film. Its lasting change compares the last site with the first, each emptied and relaxed. Two of the film's atoms count as bonded up to 0.33 Å over their covalent radii's sum, unless both are Si, Ge, B or P and they share two or more N, O or C neighbours. A bond is listed as broken or made only if their distance also changes by over 0.5 Å, and a metal's contacts with metals, Si or Ge aren't listed.", "this_charge's_mean_energy_over_the_stablest_at_mid-gap_eV": {"r²SCAN": 0.0, "HSE06": 0.0}, "mean_barrier_eV": {"r²SCAN": 3.47, "r²SCAN+rVV10": 3.43, "PBEsol": 3.12, "HSE06": 3.57, "DD-PBE0": 3.86}, "methods_spread_percent_of_r²SCAN's": 21, "methods_agree_on_the_cells'_order": true, "rates": {"about": "log₁₀ of the rate a second of such a move, from each method's mean barrier, with an assumed prefactor of 10¹³ a second, no field, and the film and the charge unchanged. An error of 0.2 eV is 1.5 powers of ten at 400 °C.", "100 °C": {"r²SCAN": -33.9, "r²SCAN+rVV10": -33.3, "PBEsol": -29.1, "HSE06": -35.2, "DD-PBE0": -39.1, "r²SCAN's_slowest_and_fastest_cells": [-43.0, -24.4]}, "400 °C": {"r²SCAN": -13.0, "r²SCAN+rVV10": -12.7, "PBEsol": -10.4, "HSE06": -13.7, "DD-PBE0": -15.9, "r²SCAN's_slowest_and_fastest_cells": [-18.0, -7.8]}}, "by_cell": {"cell 1": {"search": "5 paths that a learned potential proposed, 347 pulls (28 of them drawing together atoms of the film that had lost a bond) and 8 bands met 213 sites and 19 converged saddles, in 15,871 force calls, of which the last 7,078 gained little or nothing.", "barrier_eV": {"r²SCAN": 3.52, "r²SCAN+rVV10": 3.5, "PBEsol": 3.1, "HSE06": 3.59, "DD-PBE0": 3.91}, "r²SCAN": {"lowest_site": {"film's_bonds_changed": {"broken": {"C–H": 1}}, "neighbours_Å": "H 1.55, O 1.93, O 1.94, C 1.94", "guest's_Bader_charge_e": 2.43, "cell's_moment_μB": 0, "highest_filled_level": {"over_the_film's_valence_edge_eV": -0.6, "share_on_the_guest": 0.1}, "film's_strain_energy_eV": 6.14, "atoms_within_3.6_Å_of_the_guest_xyz": "H 1.48 -0.47 0.11; O -0.43 0.52 1.81; O -1.13 -1.57 -0.12; C -0.65 1.21 -1.37; H -0.18 0.73 -2.25; H -1.73 1.04 -1.52; Si -2.04 1.02 1.97; O 0.90 -2.48 -1.48; O -2.84 -0.02 1.06; Si -0.30 -3.02 -0.57; Si -2.78 -1.48 0.34; Si 0.63 0.28 3.16; O 2.06 -0.03 2.52; Si -0.41 3.02 -1.59; H 3.23 -0.33 -1.50"}, "highest_top": {"distance_from_the_lowest_site_Å": 0.5, "film's_bonds_changed_since_then": "none", "neighbours_Å": "H 1.57, O 1.92, O 1.93", "guest's_Bader_charge_e": 1.81, "cell's_moment_μB": 0.0, "guest's_Hirshfeld_moment_μB": 0.11, "highest_filled_level": {"over_the_film's_valence_edge_eV": 2.3, "share_on_the_guest": 0.23}, "lowest_empty_level": {"over_the_film's_valence_edge_eV": 4.34, "share_on_the_guest": 0.22}, "film's_strain_energy_eV": 3.72, "atoms_within_3.6_Å_of_the_guest_xyz": "H 0.54 1.08 -1.01; O -0.68 0.75 1.63; O -1.38 -1.32 -0.32; C -0.93 1.54 -1.61; H -1.93 1.30 -1.25; H -0.75 0.95 -2.51; O 0.65 -2.22 -1.65; O 1.78 0.21 2.30; Si -0.58 -2.78 -0.79; Si 0.38 0.58 2.99; Si -2.28 1.29 1.74; O -3.10 0.24 0.85; Si -3.04 -1.20 0.11; H 2.91 -0.04 -1.70; H 0.67 -3.09 1.29"}, "hops": [{"top_eV": 3.52, "neighbours_at_the_top_Å": "H 1.57, O 1.92, O 1.93", "next_site_eV": 1.59, "neighbours_there_Å": "O 2.11, O 2.13", "guest_moves_Å": 2.7, "film's_largest_move_Å": 2.8, "lesser_sites_passed": 4}, {"top_eV": 2.17, "neighbours_at_the_top_Å": "O 2.02, O 2.17", "next_site_eV": 1.46, "neighbours_there_Å": "O 2.07, O 2.13", "guest_moves_Å": 3.7, "film's_largest_move_Å": 2.2, "lesser_sites_passed": 2}, {"top_eV": 3.36, "neighbours_at_the_top_Å": "H 1.59, O 1.90, O 1.91", "next_site_eV": 0.65, "neighbours_there_Å": "H 1.56, O 1.90, O 1.97, C 1.99", "guest_moves_Å": 1.0, "film's_largest_move_Å": 3.5, "lesser_sites_passed": 1}, {"top_eV": 2.43, "neighbours_at_the_top_Å": "H 1.66, H 1.70, O 1.83, C 1.91", "next_site_eV": 1.32, "neighbours_there_Å": "O 1.85, C 1.92, C 1.95", "guest_moves_Å": 2.7, "film's_largest_move_Å": 2.0, "lesser_sites_passed": 2}, {"top_eV": 2.67, "neighbours_at_the_top_Å": "H 1.63, H 1.70, O 1.84, C 1.94", "next_site_eV": 0.44, "neighbours_there_Å": "H 1.57, O 1.90, O 1.92, C 1.93", "guest_moves_Å": 3.9, "film's_largest_move_Å": 2.5, "lesser_sites_passed": 3}, {"top_eV": 1.91, "neighbours_at_the_top_Å": "H 1.57, O 1.92, O 1.97, C 2.00", "next_site_eV": 0.52, "neighbours_there_Å": "H 1.56, O 1.90, O 1.93, C 1.98", "guest_moves_Å": 1.6, "film's_largest_move_Å": 4.6, "lesser_sites_passed": 1}], "film's_bonds_changed_at_the_end": {"broken": {"C–H": 1}, "made": {"C–H": 1}}, "lasting_change_in_the_film_eV": 0.0}}, "cell 2": {"search": "5 paths that a learned potential proposed, 389 pulls (18 of them drawing together atoms of the film that had lost a bond) and 8 bands met 184 sites and 26 converged saddles, in 18,031 force calls, of which the last 7,280 gained little or nothing.", "barrier_eV": {"r²SCAN": 3.43, "r²SCAN+rVV10": 3.4, "PBEsol": 3.09, "HSE06": 3.52, "DD-PBE0": 3.85}, "r²SCAN": {"lowest_site": {"film's_bonds_changed": {"broken": {"C–H": 1}}, "neighbours_Å": "H 1.57, O 1.93, O 1.94, C 1.95", "guest's_Bader_charge_e": 2.41, "cell's_moment_μB": 0, "highest_filled_level": {"over_the_film's_valence_edge_eV": -0.74, "share_on_the_guest": 0.1}, "film's_strain_energy_eV": 6.04, "atoms_within_3.6_Å_of_the_guest_xyz": "H -0.84 -1.06 -0.81; O -0.59 1.80 -0.35; O 1.28 0.72 -1.28; C 0.54 -0.17 1.86; H -0.38 -0.05 2.44; H 0.93 -1.17 2.05; Si 0.67 2.28 -1.34; Si 1.81 1.07 2.28; Si -2.20 2.19 0.03; O -2.30 1.52 1.49; Si 2.33 -0.10 -2.36; O 1.34 2.53 1.70; O -3.04 1.33 -1.03; O 3.16 0.63 1.50; H 0.50 -1.50 -3.23"}, "highest_top": {"distance_from_the_lowest_site_Å": 0.3, "film's_bonds_changed_since_then": "none", "neighbours_Å": "H 1.58, O 1.92, O 1.92", "guest's_Bader_charge_e": 1.76, "cell's_moment_μB": 0, "highest_filled_level": {"over_the_film's_valence_edge_eV": 1.88, "share_on_the_guest": 0.33}, "lowest_empty_level": {"over_the_film's_valence_edge_eV": 4.16, "share_on_the_guest": 0.29}, "film's_strain_energy_eV": 3.95, "atoms_within_3.6_Å_of_the_guest_xyz": "H -0.10 -1.04 1.19; O 1.38 0.79 -1.07; O -0.47 1.86 -0.11; C 0.49 -0.01 2.30; Si 0.79 2.37 -1.10; H -0.46 0.33 2.71; H 0.76 -0.95 2.79; Si -2.09 2.30 0.24; Si 2.45 -0.01 -2.16; O -2.27 1.70 1.71; O -2.90 1.43 -0.84; Si 1.86 1.16 2.54; H 0.66 -1.43 -3.08; O 1.43 2.63 1.94"}, "hops": [{"top_eV": 3.43, "neighbours_at_the_top_Å": "H 1.58, O 1.92, O 1.92", "next_site_eV": 1.26, "neighbours_there_Å": "O 2.02, O 2.09", "guest_moves_Å": 1.1, "film's_largest_move_Å": 2.7}, {"top_eV": 1.45, "top_is": "the highest point of a pull or a band, as no saddle converged", "neighbours_at_the_top_Å": "O 1.99, O 2.33", "next_site_eV": 1.21, "neighbours_there_Å": "O 2.03, O 2.03", "guest_moves_Å": 2.9, "film's_largest_move_Å": 0.7}, {"top_eV": 1.85, "neighbours_at_the_top_Å": "O 1.95", "next_site_eV": 1.65, "neighbours_there_Å": "O 2.11", "guest_moves_Å": 4.4, "film's_largest_move_Å": 0.8}, {"top_eV": 1.82, "neighbours_at_the_top_Å": "O 2.16", "next_site_eV": 1.39, "neighbours_there_Å": "O 2.03, O 2.22", "guest_moves_Å": 0.9, "film's_largest_move_Å": 0.5, "lesser_sites_passed": 2}, {"top_eV": 1.67, "neighbours_at_the_top_Å": "O 2.00", "next_site_eV": 1.39, "neighbours_there_Å": "O 2.06, O 2.12", "guest_moves_Å": 3.7, "film's_largest_move_Å": 1.2}, {"top_eV": 2.79, "top_is": "the highest point of a pull or a band, as no saddle converged", "neighbours_at_the_top_Å": "C 2.29", "next_site_eV": 1.13, "neighbours_there_Å": "O 2.02, O 2.10", "guest_moves_Å": 3.7, "film's_largest_move_Å": 1.2}], "film's_bonds_changed_at_the_end": {"made": {"C–H": 1}}, "lasting_change_in_the_film_eV": 0.0}}, "cell 3": {"search": "6 paths that a learned potential proposed, 202 pulls and 13 bands met 168 sites and 26 converged saddles, in 11,987 force calls, of which the last 4,102 gained little or nothing.", "barrier_eV": {"r²SCAN": 2.77, "r²SCAN+rVV10": 2.73, "PBEsol": 2.44, "HSE06": 2.89, "DD-PBE0": 3.1}, "r²SCAN": {"lowest_site": {"film's_bonds_changed": {"broken": {"Si–O": 1, "C–H": 1}, "made": {"Si–C": 1}}, "neighbours_Å": "H 1.55, O 1.69, O 1.92, O 1.95", "guest's_Bader_charge_e": 2.5, "cell's_moment_μB": 0, "film's_strain_energy_eV": 8.09, "atoms_within_3.6_Å_of_the_guest_xyz": "H -0.32 1.44 0.46; O -1.01 -1.34 -0.21; O 1.07 0.07 -1.59; O 1.29 -0.68 1.30; O -1.18 0.98 -2.16; H -1.46 -0.40 2.47; Si 0.22 0.70 -2.93; Si 2.14 -2.05 0.80; Si 2.71 -0.38 -1.61; Si -1.80 -2.38 -1.15; O 0.37 1.08 3.04; O 2.69 -1.69 -0.67; Si 1.42 -0.12 2.96"}, "highest_top": {"distance_from_the_lowest_site_Å": 5.6, "film's_bonds_changed_since_then": {"broken": {"Si–O": 1}, "made": {"Si–O": 2}}, "neighbours_Å": "H 1.55, O 1.77, O 1.83, O 2.11", "guest's_Bader_charge_e": 2.48, "cell's_moment_μB": 0, "film's_strain_energy_eV": 10.05, "atoms_within_3.6_Å_of_the_guest_xyz": "H -1.10 -0.67 -0.86; O -0.44 0.31 1.69; O 1.37 0.69 -1.01; O 1.12 -1.40 1.10; Si 0.15 -1.04 2.48; O -1.42 2.21 0.67; Si 2.54 1.69 -0.18; H 0.43 -2.04 -2.24; Si 1.70 0.07 -2.65; H 1.68 1.69 2.12; Si -1.84 1.43 2.22; C 0.49 -1.25 -2.99; C 1.85 2.43 1.34; H -0.50 -0.85 -3.18; H 0.96 3.05 1.22; Si 1.95 -2.78 0.47; H -0.16 -3.40 -0.65; O -0.92 -2.23 2.55"}, "hops": [{"top_eV": 2.51, "top_is": "the highest point of a pull or a band, as no saddle converged", "neighbours_at_the_top_Å": "H 1.58, O 1.71, O 1.88, O 1.95", "next_site_eV": 1.07, "neighbours_there_Å": "H 1.55, O 1.67, O 1.97, O 2.13", "guest_moves_Å": 2.5, "film's_largest_move_Å": 2.4, "lesser_sites_passed": 2}, {"top_eV": 2.25, "top_is": "the highest point of a pull or a band, as no saddle converged", "neighbours_at_the_top_Å": "H 1.58, O 1.71, O 1.96, O 2.21", "next_site_eV": 0.86, "neighbours_there_Å": "H 1.55, O 1.68, O 1.97, O 2.12", "guest_moves_Å": 0.3, "film's_largest_move_Å": 1.8}, {"top_eV": 2.66, "top_is": "the highest point of a pull or a band, as no saddle converged", "neighbours_at_the_top_Å": "H 1.54, O 1.70, O 1.91", "next_site_eV": 0.98, "neighbours_there_Å": "H 1.56, O 1.72, O 1.93, O 1.96", "guest_moves_Å": 2.8, "film's_largest_move_Å": 5.7, "lesser_sites_passed": 2}, {"top_eV": 2.77, "neighbours_at_the_top_Å": "H 1.55, O 1.77, O 1.83, O 2.11", "next_site_eV": 0.67, "neighbours_there_Å": "H 1.56, O 1.70, O 1.93, O 1.93", "guest_moves_Å": 1.5, "film's_largest_move_Å": 1.6, "lesser_sites_passed": 1}, {"top_eV": 1.79, "neighbours_at_the_top_Å": "H 1.53, O 1.68, O 1.83", "next_site_eV": 0.8, "neighbours_there_Å": "H 1.56, O 1.69, O 1.89, O 1.94", "guest_moves_Å": 3.9, "film's_largest_move_Å": 5.6, "lesser_sites_passed": 4}, {"top_eV": 1.73, "top_is": "the highest point of a pull or a band, as no saddle converged", "neighbours_at_the_top_Å": "H 1.56, O 1.67, O 2.01, C 2.44, O 2.47", "next_site_eV": 0.97, "neighbours_there_Å": "H 1.55, O 1.71, O 1.89, O 1.98", "guest_moves_Å": 2.7, "film's_largest_move_Å": 2.4}], "film's_bonds_changed_at_the_end": {"broken": {"Si–O": 2}, "made": {"Si–O": 2}}, "lasting_change_in_the_film_eV": 0.4}}, "cell 4": {"search": "9 paths that a learned potential proposed, 180 pulls (9 of them drawing together atoms of the film that had lost a bond) and 4 bands met 162 sites and 42 converged saddles, in 12,885 force calls, of which the last 7,356 gained little or nothing.", "barrier_eV": {"r²SCAN+rVV10": 4.08, "PBEsol": 3.82, "HSE06": 4.3, "DD-PBE0": 4.57}, "r²SCAN": {"lowest_site": {"film's_bonds_changed": {"broken": {"Si–O": 1, "C–H": 1}, "made": {"Si–C": 1}}, "neighbours_Å": "H 1.55, O 1.68, O 1.88, O 1.90", "guest's_Bader_charge_e": 2.49, "cell's_moment_μB": 0, "film's_strain_energy_eV": 8.37, "atoms_within_3.6_Å_of_the_guest_xyz": "H -0.11 1.02 1.16; O 0.90 0.15 -1.41; O -1.62 -0.81 -0.50; O 0.15 -1.73 0.76; Si -1.47 -2.20 0.49; Si -2.89 0.03 -1.29; O -2.68 1.54 -0.79; Si 1.96 0.71 -2.46; Si 1.56 -2.67 1.11; H 3.18 -1.04 0.24; O -0.89 3.35 -0.27; H -2.79 -0.85 2.01; C 2.92 -2.09 0.04"}, "highest_top": {"distance_from_the_lowest_site_Å": 2.4, "film's_bonds_changed_since_then": {"broken": {"Si–C": 1}, "made": {"Si–O": 1}}, "neighbours_Å": "H 1.53, O 1.86, O 1.88, O 1.98, O 2.12", "guest's_Bader_charge_e": 2.5, "cell's_moment_μB": 0, "film's_strain_energy_eV": 8.85, "atoms_within_3.6_Å_of_the_guest_xyz": "H -0.21 0.68 -1.36; O 1.57 -0.95 0.34; O -0.21 1.43 1.20; O -1.89 -0.17 0.54; O -0.47 -2.06 0.09; Si -1.89 1.27 1.42; Si -2.10 -1.76 -0.05; Si 0.80 -2.42 1.13; O 2.11 -0.02 -2.08; H -0.41 -1.00 2.76; Si 2.74 -0.88 -0.88; O -0.04 -1.22 -2.97; H 2.21 2.42 -0.27; O -2.33 -1.72 -1.63; Si 0.89 2.67 1.80; C 0.31 -1.82 2.79; Si 1.09 -0.12 -3.37; C 2.42 2.50 0.80"}, "hops": [{"top_eV": 1.69, "neighbours_at_the_top_Å": "H 1.56, O 1.70, O 2.00, O 2.02, O 2.36", "next_site_eV": 0.79, "neighbours_there_Å": "H 1.53, O 1.69, O 1.85, O 1.89", "guest_moves_Å": 2.7, "film's_largest_move_Å": 4.6, "lesser_sites_passed": 1}, {"neighbours_at_the_top_Å": "H 1.53, O 1.86, O 1.88, O 1.98, O 2.12", "next_site_eV": 0.78, "neighbours_there_Å": "H 1.55, O 1.93, O 1.94, C 1.96", "guest_moves_Å": 3.4, "film's_largest_move_Å": 3.6, "lesser_sites_passed": 4}, {"top_eV": 1.68, "neighbours_at_the_top_Å": "H 1.54, O 1.92, C 1.96", "next_site_eV": 0.55, "neighbours_there_Å": "H 1.55, O 1.93, C 1.94, O 1.98", "guest_moves_Å": 3.2, "film's_largest_move_Å": 5.4, "lesser_sites_passed": 3}, {"top_eV": 1.1, "top_is": "the highest point of a pull or a band, as no saddle converged", "neighbours_at_the_top_Å": "H 1.58, O 1.98, C 2.00, O 2.08, O 2.42", "next_site_eV": 0.13, "neighbours_there_Å": "H 1.56, O 1.92, O 1.95, C 1.95", "guest_moves_Å": 2.3, "film's_largest_move_Å": 1.7, "lesser_sites_passed": 2}, {"top_eV": 1.39, "neighbours_at_the_top_Å": "H 1.56, O 1.83, C 1.90", "next_site_eV": 0.36, "neighbours_there_Å": "H 1.57, O 1.92, O 1.93, C 1.93", "guest_moves_Å": 1.9, "film's_largest_move_Å": 4.9, "lesser_sites_passed": 2}, {"top_eV": 1.81, "top_is": "the highest point of a pull or a band, as no saddle converged", "neighbours_at_the_top_Å": "H 1.56, O 1.95, C 1.99, O 2.42", "next_site_eV": 0.22, "neighbours_there_Å": "H 1.57, O 1.91, O 1.93, C 1.94", "guest_moves_Å": 0.4, "film's_largest_move_Å": 2.2, "lesser_sites_passed": 3}], "film's_bonds_changed_at_the_end": {"broken": {"Si–C": 1}, "made": {"Si–O": 1}}, "lasting_change_in_the_film_eV": -1.4}}}, "doubts": ["Some of these results are doubtful; see the notes after them."], "notes_on_the_results": {"doubts": ["At the highest top in cell 1, the state in DD-PBE0 has opposite spins on different atoms, but the structure was found without spin.", "At the highest top in cell 4, in r²SCAN, r²SCAN+rVV10, PBEsol and HSE06, an electron lies in the film, away from the guest.", "In the single step over the highest top in cell 4, one of the film's atoms moves 3.2 Å, and the guest only 0.3 Å. That may be what frees the guest, or a lower chain may avoid it."]}, "run_times": ["further relaxations at one charge, in r²SCAN at the searches' cutoff, in our DFT code, 4 runs (145 atoms): 728 to 920 s each on 8 vCPUs (AMD EPYC).", "a stretch of the search for hops, in r²SCAN at the searches' cutoff, in our DFT code, 21 runs (145 atoms): 1,424 to 7,915 s each on 8 vCPUs (AMD EPYC, Intel Xeon).", "searches for saddles and their ends with a learned potential, and not DFT, 8 runs (145 atoms): 850 to 1,059 s each on one shared H100.", "saddles from proposed paths, in r²SCAN at the searches' cutoff, in our DFT code, 4 runs (145 atoms): 2,387 to 8,567 s each on 8 vCPUs (AMD EPYC, Intel Xeon).", "single points in r²SCAN, with the search for lower states, in our DFT code, 14 runs (144 to 145 atoms): 160 to 1,033 s each on 8 vCPUs (AMD EPYC, Intel Xeon).", "single points in r²SCAN, then r²SCAN+rVV10, then PBEsol, with the search for lower states, in our DFT code, 10 runs (145 atoms): 93 to 487 s each on 8 vCPUs (AMD EPYC).", "single points in HSE06, then DD-PBE0, with the search for lower states, in our DFT code, 10 runs (145 atoms): 14 to 56 s each on one H200.", "relaxations of the film with the guest taken out, in r²SCAN at the searches' cutoff, in our DFT code, 4 runs (144 atoms): 282 to 1,607 s each on 4 vCPUs (AMD EPYC, Intel Xeon).", "bands that could complete a lower chain, in r²SCAN at the searches' cutoff, in our DFT code (145 atoms): 42 s on one H100."]}